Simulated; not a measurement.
{"formula": "Zr2NbAl", "space_group": "P4/mmm", "property": "orbital make-up of the electronic states", "method": {"name": "r²SCAN, with Löwdin's projections of the states", "program": "our DFT code", "known_error": "In our tests on 61 crystals, our DFT code and VASP agreed within 0.05 eV on a centre and 1 point on a share nine times in ten, but another choice of orbitals often changes a share by 10 to 60% of itself, and typically moves a centre by 0.1 eV, or by 0.3 for an early metal's d and 0.7 for a metal's p."}, "notes": ["Our DFT code projects the states on free atoms' orbitals, made orthogonal by Löwdin's method, and our own script averages over energy, so counts and shares are approximate.", "A shell's centre is the mean energy of the middle 80% of its filled states, over all its element's atoms, and its marks are the means around their 10% and 90% points. Its count includes its share of the bonds, so a formally empty shell has one too.", "Energies are from the Fermi level, and states are counted down to −17 eV. A shell may have gaps between its marks, so its centre is a mean and needn't be a level. Weight in a distant band can pull a mark far out, and the centre too.", "Densities of states are of both spins, and are converged to about 5%, except beside narrow peaks and in dips. Those at the Fermi level are averaged over about 0.1 eV, so beside a steep edge they take in its tail.", "The rest of the states lies in shells that aren't named, such as most elements' outer s, or in no orbital, as between the atoms. Most metals' empty p shells aren't projected on, so their neighbours' counts and shares take in part of that weight."], "caution": "The crystal's structure or ground state is in some doubt; see the notes after the results.", "values": {"filled_shells": {"Zr 4d": {"electrons_per_atom": 3.1, "centre_eV": -1.44, "lower_mark_eV": -3.5, "upper_mark_eV": -0.3}, "Nb 4d": {"electrons_per_atom": 4.3, "centre_eV": -1.18, "lower_mark_eV": -2.7, "upper_mark_eV": -0.2}, "Al 3p": {"electrons_per_atom": 2.3, "centre_eV": -2.12, "lower_mark_eV": -4.6, "upper_mark_eV": -0.3}}, "states_at_the_fermi_level_per_eV_per_atom": 1.07, "mean_states_per_eV_per_atom_in_ranges_from_the_fermi_level": {"−1.5 to 0 eV": 1.27, "−0.3 to 0 eV": 1.32, "0 to 0.3 eV": 0.78, "0 to 1.5 eV": 0.61}, "shares_at_the_fermi_level_percent": {"Zr 4d": 43, "Nb 4d": 35, "Al 3p": 14, "the rest": 8}, "states_at_the_fermi_level_per_eV_per_atom_of_its_element": {"Zr 4d": 0.93, "Nb 4d": 1.48, "Al 3p": 0.58}}, "structure": {"cell": {"a": 3.508, "c": 6.484}, "sites": [["Zr", "2g", 0, 0, 0.2467], ["Nb", "1c", 0.5, 0.5, 0], ["Al", "1d", 0.5, 0.5, 0.5]], "relaxed_in": "r²SCAN", "starting_structure": "a calculated one from the Alexandria database"}, "ground_state": {"method": "r²SCAN", "program": "our DFT code", "energy_above_hull_meV_per_atom": 80, "magnetic_order": "none"}, "notes_on_the_results": {"notes": ["Within 1.5 eV of the Fermi level the density of states, per eV and atom and averaged over about 0.1 eV, is highest (1.87) at −0.60 eV. It stays above half of that from −0.93 to +0.08 eV. Within 1.5 eV of the Fermi level it is lowest (0.49) at +0.85 eV.", "The remaining notes are on the crystal's structure and ground state.", "Another structure of this formula, one built by analogy with a form of Ti₂NbAl, in space group Cmcm, lies 29 meV per atom below the crystal."]}, "run_times": {"this_property": ["Our DFT code, r²SCAN single point with density of states (4 atoms, 600 k-points, 3,610-point k-mesh for the density of states): 38 s on 4 vCPUs (Intel Xeon)."]}}